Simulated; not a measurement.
{"formula": "YPbSn", "space_group": "Cmcm", "property": "Bader charges", "method": {"name": "r²SCAN, with Bader's analysis of the density", "program": "our DFT code", "known_error": "In our tests on over 100 crystals, our DFT code's and VASP's mean charges of an element differed by 0.01 e in the median, and by about 0.3 e at most, in perchlorates, where our DFT code's match a calculation with all the electrons."}, "notes": ["A Bader charge is not an oxidation state: in a salt it's usually smaller, and in an alloy it also counts how the atoms share the space.", "Our own script averages the atoms' charges, and gives any maximum of the density on a bond between two like atoms of a non-metal or metalloid to those atoms.", "Electrons between the atoms, as in an electride, count as an atom's unless the density has a maximum there.", "The values leave out spin–orbit coupling."], "caution": "The crystal's structure or ground state is in some doubt; see the notes after the results.", "structure": {"cell": {"a": 4.505, "b": 16.71, "c": 4.393}, "sites": [["Y", "4c", 0, 0.0957, 0.25], ["Pb", "4c", 0, 0.747, 0.25], ["Sn", "4c", 0, 0.4385, 0.25]], "relaxed_in": "r²SCAN", "starting_structure": "a calculated one from the Alexandria database"}, "values": {"mean_charges_e": {"Y": 1.55, "Pb": -0.5, "Sn": -1.05}, "mean_basin_volumes_Å3": {"Y": 17.8, "Pb": 31.4, "Sn": 33.5}}, "ground_state": {"method": "r²SCAN", "program": "our DFT code", "energy_above_hull_meV_per_atom": 0, "magnetic_order": "none"}, "notes_on_the_results": {"notes": ["The remaining notes are on the crystal's structure and ground state.", "Learned potentials relaxed some other structures of this formula and put them higher, and DFT didn't calculate them, so one may still be lower."]}, "run_times": {"this_property": ["Our DFT code, r²SCAN single point with Bader charges (6 atoms, 512 k-points): 29 s on 4 vCPUs (Intel Xeon)."]}}